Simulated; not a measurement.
{"material": "amorphous Al₈₁Si₁₉ oxide", "nominal_atomic_percent": {"Al": 31.21, "O": 61.46, "Si": 7.32}, "how_its_cells_were_made": "The learned potential PET-MAD-S 1.6 cooled 6 melts of about 102 atoms (starting temperature 3100 to 3400 K) at 69 to 76 K/ps, with its pressure corrected to DFT's, to 45% of their starting temperature, and then to 300 K in a few ps. VASP, in r²SCAN+rVV10 without spin, then relaxed each glass's atoms and volume at 0 K. Springs kept the hot anions from pairing. So fast a quench leaves more disorder than a real glass has, and the composition may really crystallise or unmix.", "cell": "Number 1 of 6. One cell's values scatter about the glass's.", "atoms_in_the_cell": {"Al": 32, "O": 62, "Si": 7}, "structure": {"method": "A learned potential's quench, last relaxed in r²SCAN+rVV10 by our DFT code.", "cubic_cell_side_angstrom": 10.425, "positions_angstrom": {"Al": [[2.71, 0.85, 0.67], [0.21, 2.75, 1.07], [4.48, 8.18, 3.71], [3.54, 8.81, 10.14], [0.31, 5.37, 0.91], [7.34, 9.98, 6.34], [6.21, 2.13, 4.41], [0.32, 9.97, 0.13], [2.73, 3.88, 9.79], [3.19, 6.52, 7.75], [4.85, 4.08, 6.59], [3.71, 1.59, 8.11], [1.42, 8.13, 2.15], [8.72, 1.03, 4.09], [10.29, 10.31, 7.15], [4.34, 10.16, 5.79], [3.44, 6.27, 2.22], [0.89, 1.0, 4.92], [2.26, 9.7, 7.98], [1.88, 8.13, 5.38], [7.09, 6.78, 2.73], [0.62, 5.51, 6.18], [10.07, 3.76, 3.89], [4.65, 3.35, 1.42], [6.07, 3.01, 9.21], [8.61, 2.65, 9.41], [4.65, 5.65, 9.94], [8.66, 8.84, 1.77], [8.0, 5.71, 9.32], [7.39, 2.15, 1.58], [9.46, 8.69, 4.31], [6.09, 7.94, 10.39]], "O": [[4.6, 3.95, 9.45], [4.97, 2.64, 3.03], [3.13, 8.0, 2.63], [10.24, 2.0, 3.93], [2.33, 2.71, 8.4], [6.67, 0.58, 1.55], [10.35, 4.12, 2.23], [1.22, 9.21, 6.59], [8.31, 6.74, 7.93], [2.56, 2.91, 3.4], [8.83, 4.12, 5.04], [9.3, 5.74, 0.04], [3.34, 0.35, 9.42], [7.4, 0.98, 5.3], [6.39, 6.2, 9.87], [9.84, 6.68, 5.79], [8.91, 2.48, 0.71], [7.66, 2.29, 3.29], [4.69, 1.21, 4.83], [2.83, 5.59, 9.21], [5.16, 2.51, 7.64], [0.49, 4.29, 7.38], [4.15, 5.02, 1.21], [10.11, 2.23, 8.76], [6.75, 9.09, 9.22], [1.58, 6.42, 1.56], [9.89, 10.34, 5.3], [1.08, 3.96, 0.07], [3.27, 2.56, 0.58], [3.21, 0.4, 6.95], [3.19, 5.52, 3.78], [2.01, 6.61, 6.38], [10.36, 8.65, 1.32], [8.9, 10.07, 0.01], [3.11, 8.25, 8.45], [0.72, 1.58, 6.62], [3.61, 8.61, 5.2], [2.13, 9.4, 0.66], [7.28, 1.43, 9.21], [1.03, 4.49, 4.76], [8.19, 8.51, 5.75], [8.62, 7.56, 3.22], [3.84, 0.65, 2.15], [6.21, 3.03, 0.64], [7.2, 6.11, 5.59], [0.93, 1.14, 0.88], [4.96, 9.44, 0.62], [8.85, 10.02, 3.1], [7.59, 3.96, 8.87], [4.36, 7.3, 0.07], [7.28, 5.08, 3.14], [3.36, 3.69, 5.75], [4.65, 5.67, 7.27], [0.82, 8.3, 3.94], [0.7, 10.08, 8.79], [5.72, 9.69, 6.65], [5.36, 6.86, 3.04], [7.22, 7.93, 1.3], [5.5, 9.54, 3.37], [2.39, 0.6, 4.23], [6.2, 3.74, 5.32], [8.56, 10.24, 7.71]], "Si": [[7.81, 10.26, 9.23], [7.39, 4.76, 4.71], [2.64, 4.2, 4.41], [0.8, 2.78, 7.75], [3.59, 1.61, 3.6], [8.35, 6.97, 6.37], [5.33, 10.25, 1.94]]}}, "density": {"method": "The volume that VASP's r²SCAN+rVV10 gave after the learned potential's quench.", "known_error": "It was 4% from the measured density (root mean square) in 45 oxide glasses and dense films.", "g_per_cm3": 3.01}, "thermal_conductivity": {"method": "Calculated by the harmonic theory of Allen and Feldman, in r²SCAN+rVV10 without spin, by our plane-wave PAW DFT code. That relaxed the cell's atoms again at its volume, to 0.003 eV/Å, and found its force constants by perturbation theory, at 500 eV and Γ. They were interpolated to 4×4×4 wavevectors, with the long-ranged forces of the Born charges. A mode's diffusivity sums its couplings to the others by the heat flux, and we gave that sum's delta function a Gaussian's standard deviation of 1.5 meV, which is four spacings of the lower half of the modes. The modes have Bose–Einstein statistics, and the structure is frozen at every temperature. Anharmonicity, the long free paths of sound waves, any electrons' heat and a film's interfaces are left out.", "known_error": "It usually reads low, and it failed its check on films. For about 55 bulk oxide glasses at room temperature, it gave a median 0.8 of the measured value, and 0.65 to 1.1 for eight in ten. About a quarter of those were measured as diffusivities, which we multiplied by our own heat capacities. For 19 oxide and nitride films the median was 0.8 too, but that range was 0.5 to 1.6, and it predicted the changes between one laboratory's films no better than assuming none. In–Zn and In–Ga–Zn oxides read 0.45 to 0.75, and no oxide of Hf or Zr could be checked. Other temperatures are nearly unchecked, and the cold values can be much lower still, as Si₃N₄'s was at 100 K.", "at_300_k_w_per_m_k": 1.37, "along_x_y_and_z_at_300_k_w_per_m_k": [1.5, 1.38, 1.22], "by_temperature_w_per_m_k": {"100 K": 0.524, "150 K": 0.829, "200 K": 1.06, "250 K": 1.24, "300 K": 1.37, "400 K": 1.54, "500 K": 1.64, "600 K": 1.7}}, "dielectric_response": {"method": "Perturbation theory in r²SCAN+rVV10 by our DFT code, on a shifted 2×2×2 mesh, with the ions' part from the harmonic modes at Γ. One soft mode can dominate that part in a cell.", "known_error": "These weren't themselves checked against measurements. In 356 oxide cells both constants were a median 2% above those of a method in VASP, whose static constant erred by about 25% against measured oxides. That one was 1.6 to 1.8 times too high for five of nine films with much La or Zr, and only 0.4 to 0.6 of the four highest measured constants, those of Nb₂O₅, SrTa₂O₆, LaLuO₃ and a bismuth borate.", "electronic_dielectric_constant": 2.7, "static_dielectric_constant": 8.09, "mean_born_charges_e": {"Al": 2.77, "O": -1.79, "Si": 3.21}}, "run_times": ["r²SCAN+rVV10 relaxation, perturbation theory with a field and Allen–Feldman sums in our DFT code (101 atoms): 373 s on 16 vCPUs (AMD EPYC)."]}